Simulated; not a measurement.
{"formula": "Ba2In3Ga", "space_group": "Cm", "property": "plasma frequency and Fermi velocity", "method": {"name": "r²SCAN", "program": "The DFT code and BoltzTraP2 26.3.1", "known_error": "In our tests on 28 metals, its plasma frequencies missed the measured ones by 13% in the median and were mostly too high, most of all in the magnets Fe and FeSn, at 1.7 and 2.6 times the measured."}, "notes": ["BoltzTraP2 interpolated the bands from 2295 irreducible k-points. The sums over the Fermi surface are at 300 K, without spin–orbit coupling. The plasma frequency is Drude's, unscreened. All electrons are taken to have one mean free path λ, which isn't calculated. Correlations that make electrons heavier are left out."], "structure": {"cell": {"a": 11.943, "b": 5.184, "c": 8.413, "beta": 134.51}, "sites": [["Ba", "2a", 0, 0, 0], ["Ba", "2a", 0.4983, 0, 0.3987], ["In", "2a", 0.1876, 0, 0.7876], ["In", "2a", 0.6755, 0, 0.964], ["In", "2a", 0.8205, 0, 0.4374], ["Ga", "2a", 0.3249, 0, 0.6135]], "relaxed_in": "r²SCAN", "starting_structure": "a calculated one from the Alexandria database"}, "values": {"plasma_frequency_eV": 2.17, "rms_fermi_velocity_1e5_m_per_s": 5.41, "resistivity_times_mean_free_path_1e-16_ohm_m2": 59.6, "lowest_plasma_frequency_eV": 1.74, "highest_plasma_frequency_eV": 2.64, "resistivity_times_mean_free_path_along_best_axis_1e-16_ohm_m2": 42.1, "resistivity_times_mean_free_path_along_worst_axis_1e-16_ohm_m2": 86.3}, "ground_state": {"method": "r²SCAN", "program": "dft", "energy_above_hull_meV_per_atom": 22, "magnetic_order": "none"}, "notes_on_the_results": {"notes": ["The plasma frequency is 2.64 eV along b, 2.05 at 21° from c and 1.74 at 21° from the normal to the bc plane, with a root mean square of 2.17. On their own k-mesh, these sums have 0.19 states per eV and atom at the Fermi level.", "The resistivity times λ is 42.1 × 10⁻¹⁶ Ω m² along b, 66.4 at 17° from the normal to the ab plane and 86.3 at 17° from a, with a harmonic mean of 59.6."]}, "run_times": {"this_property": ["r²SCAN single point with band energies (6 atoms, 256 k-points, bands at 112 k-points): 37 s on 4 vCPUs (AMD EPYC).", "r²SCAN single point with band energies, 6 runs (6 atoms, 256 k-points): from 14 s (bands at 320 k-points) to 44 s (bands at 2,295 k-points) on 16 vCPUs (AMD EPYC), summing to 2.1 min.", "BoltzTraP2, band interpolation and Boltzmann transport, 4 runs (6 atoms, 4 bands): from 3 s (112 irreducible k-points) to 26 s (2,295 irreducible k-points) on 4 vCPUs (Intel Xeon), summing to 37 s.", "Together these used 38 vCPU-minutes."]}}